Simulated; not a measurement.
{"formula": "V2Rh5Ir", "space_group": "Amm2", "property": "plasma frequency and Fermi velocity", "method": {"name": "r²SCAN", "program": "The DFT code and BoltzTraP2 26.3.1", "known_error": "In our tests on 28 metals, its plasma frequencies missed the measured ones by 13% in the median and were mostly too high, most of all in the magnets Fe and FeSn, at 1.7 and 2.6 times the measured."}, "notes": ["BoltzTraP2 interpolated the bands from 301 irreducible k-points. The sums over the Fermi surface are at 300 K, without spin–orbit coupling. The plasma frequency is Drude's, unscreened. All electrons are taken to have one mean free path λ, which isn't calculated. Correlations that make electrons heavier are left out."], "structure": {"cell": {"a": 4.289, "b": 5.375, "c": 9.349}, "sites": [["V", "2a", 0, 0, 0], ["V", "2b", 0.5, 0, 0.3357], ["Rh", "2a", 0, 0, 0.5], ["Rh", "4d", 0, 0.2482, 0.2511], ["Rh", "4e", 0.5, 0.2493, 0.0844], ["Ir", "2b", 0.5, 0, 0.8355]], "relaxed_in": "r²SCAN", "starting_structure": "a calculated one from the Open Quantum Materials Database"}, "values": {"plasma_frequency_eV": 4.86, "rms_fermi_velocity_1e5_m_per_s": 4.82, "resistivity_times_mean_free_path_1e-16_ohm_m2": 10.4, "lowest_plasma_frequency_eV": 4.84, "highest_plasma_frequency_eV": 4.88, "resistivity_times_mean_free_path_along_best_axis_1e-16_ohm_m2": 9.87, "resistivity_times_mean_free_path_along_worst_axis_1e-16_ohm_m2": 10.9}, "ground_state": {"method": "r²SCAN", "program": "dft", "energy_above_hull_meV_per_atom": 0, "magnetic_order": "none"}, "notes_on_the_results": {"notes": ["The plasma frequency is 4.88 eV along a, 4.87 along b and 4.84 along c, with a root mean square of 4.86. On their own k-mesh, these sums have 0.52 states per eV and atom at the Fermi level.", "The resistivity times λ is 9.87 × 10⁻¹⁶ Ω m² along a, 10.6 along b and 10.9 along c, with a harmonic mean of 10.4."]}, "run_times": {"this_property": ["r²SCAN single point with band energies (8 atoms, 420 k-points, bands at 125 k-points): 28 s on 4 vCPUs (AMD EPYC).", "r²SCAN single point with band energies, 2 runs (8 atoms, 420 k-points): 13 s (bands at 301 k-points) and 17 s (bands at 320 k-points) on 16 vCPUs (AMD EPYC).", "BoltzTraP2, band interpolation and Boltzmann transport, 2 runs (8 atoms, 9 bands): 8 s (301 irreducible k-points) and 9 s (125 irreducible k-points) on 4 vCPUs (AMD EPYC).", "Together these used 11 vCPU-minutes."]}}